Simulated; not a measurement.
{"title": "Co-reactant's ligand exchange, on amorphous InGaZnO₄ with 6.9 OH per nm²: first Si(OEt)₄ binds at O–H and loses OEt as EtOH; and in this step H₂O replaces the grafted group's OEt with OH, releasing EtOH", "sort": "co-reactant's ligand exchange", "process": "Steps of this sort occur in a co-reactant's half-cycle of atomic layer deposition. These molecules and this surface are one of many combinations that were calculated for comparison, and need not be a working process.", "equation": "O–Si(OEt)₃* + H₂O → O–Si(OH)(OEt)₂* + EtOH", "notation": "A star marks what is bound to the surface. The atoms before a grafted atom count the surface's hydrogens that its ligands have taken, and it may be bonded to more. OEt is ethoxo.", "surface": "amorphous InGaZnO₄ with 6.9 OH per nm², carrying the product of O–H* + Si(OEt)₄ → O–Si(OEt)₃* + EtOH. Its Si atom is bonded to one O of the face's own", "molecules": ["Si(OEt)₄, tetraethoxysilane (TEOS)", "H₂O, water", "EtOH, ethanol"], "series": [{"series": "on several surfaces: first Si(OEt)₄ binds at X–H and loses OEt as EtOH; and in this step H₂O replaces the grafted group's OEt with OH, releasing EtOH", "what_changes": "the surface", "here": "amorphous InGaZnO₄ with 6.9 OH per nm²"}, {"series": "on amorphous InGaZnO₄ with 6.9 OH per nm²: first SiL₄ binds at O–H and loses L as HL; and in this step H₂O replaces the grafted group's L with OH, releasing HL", "what_changes": "the ligand L", "here": "OEt"}], "method": {"slab": "The slab was cut from a glass that the learned potential PET-MAD-S 1.6 quenched from the melt, and that r²SCAN+rVV10 relaxed to zero stress. Its lower part is held, and carries three split water molecules. That potential placed the water, and annealed the slab, and r²SCAN+rVV10 then chose among several forms. This is one patch of 1.2 nm² of one glass, whose sites differ from each other and from other patches'. For this record DFT relaxed all but the 49 held atoms of the slab's 129 (Ga₁₂In₁₂Zn₁₂SiC₆H₂₈O₅₈), in a periodic cell of 10.83 by 10.76 Å at 88° (1.16 nm²) that is 30 Å high.", "dft": "Plane-wave PAW DFT in our DFT code, with a cutoff of 540 eV (around which the plane waves fade out), the Γ point alone, Gaussian smearing of 0.01 eV and a dipole correction. Each gas is one molecule in a box, at the same cutoff. Structures were converged on r²SCAN+rVV10's own forces, to 0.03 eV/Å unless a doubt says otherwise, by our optimiser, in which a learned potential only chooses the next point. Each energy is then a single point with a search for lower electronic states, magnetic ones included. The values in HSE06-D3(BJ), rev-vdW-DF2, RPBE and ωB97M-V are such single points on r²SCAN+rVV10's structures, and not those methods' own minima or saddles. RPBE has no dispersion term, so can put a state that dispersion binds, as it does a large adsorbed molecule, far too high.", "search": "Paths were searched with the potential PET-MAD (PET-MAD-S 1.6, learned from r²SCAN without spin), with D3(BJ) added. From 9 choices of reacting atoms it relaxed 220 poses with the bonds half made, tried to climb from 32 of them to saddles, and drove the bonds from 20 other starts, and found 39 paths, repeats included. The choices were of these sorts: at the grafted Si, with the molecule's hydrogen going straight to the OEt; at the grafted Si, with the molecule's proton passed on by an OH bonded to one In and one Zn; at the grafted Si, with the molecule's proton passed on by an OH bonded to two Zn; at the grafted Si, with the molecule's proton passed on by an OH bonded to one Ga. A second learned potential made 169 further searches for saddles and relaxed 200 poses of the adsorbed gas. The path that is given began as the second potential's proposal. 6 of the lowest paths were then tried in DFT. The record gives one that runs downhill from the gas if there is one, and otherwise the lowest, preferring those without side reactions. Each saddle has a negative curvature in DFT, and was followed down on both sides. A lower path, or another reaction altogether, may exist. Any barrier between the gas and the path's start wasn't searched for in DFT.", "zero_point_terms": "They are harmonic, from the vibrations of 19 atoms at and around the reacting bonds, with all the others held. Each is for r²SCAN+rVV10's own states, and needn't suit a method whose value is between others.", "warnings": "The optimiser's points go through the program's interface for dynamics, which can warn of a trajectory's energy whenever the search jumps to an unrelated structure. A real change of electronic state at a given structure shows against its single point, and is then listed as a doubt."}, "known_errors": ["This sort of step missed our check against measurements. Against 4 measured apparent activation energies, of silanes with silica's OH and of water with Al–CH₃, with zero-point terms added, r²SCAN+rVV10 was off by 0.27 eV on average (31% of their mean size), and too low in 2. On the same structures the error was 0.26 eV (30%) in HSE06-D3(BJ), 0.28 eV (33%) in rev-vdW-DF2, 0.48 eV (56%) in RPBE. Of 5 differences over 0.3 eV between those cases, r²SCAN+rVV10 had the right sign in 3, and was off by 0.45 eV (55%) on average. One reference was measured in supercritical CO₂, and one is our slope through two measured rates. No barrier of a metal precursor, or on a nitride, was checked. As a rough test of energies, one molecule's ligand exchanges in r²SCAN+rVV10 released this share of a whole cycle's measured heat, which includes the film's condensation: 72% for Al₂O₃.", "In 97 random steps of this kind, searched with one potential, a second search with twice the tries found a path more than 0.1 eV lower, or one with no barrier, in 16, where barriers averaged 0.9 eV. Three slower ones hadn't ended, and neither search can find a mechanism that wasn't among its routes.", "On our structures, mostly of non-metals, VASP's single points repeated 133 of r²SCAN+rVV10's barriers to 0.008 eV on average (1% of their mean size), and 159 reaction energies to 0.012 eV (1%). A finer k-mesh moved such values by under 0.01 eV on average (under 1%), and by 0.17 eV at most.", "Energies are electronic ones, extrapolated to no smearing, with no zero-point, thermal or entropy terms and no spin–orbit coupling. They hold for this slab and coverage, and the slab's size wasn't varied for this case."], "doubts": ["Some of these results are doubtful; see the notes after them."], "reacting_bonds": {"site_and_mechanism": "at the grafted Si, with the molecule's proton passed on by an OH bonded to one In and one Zn", "bonds_to_form": ["Si105–O130", "H131–O99", "H100–O108"], "bonds_to_break": ["O130–H131", "O99–H100", "Si105–O108"]}, "outcome": "Three saddles were found on the path.", "values": [{"quantity": "barrier", "definition": "The energy of saddle 2 less that of the adsorbed complex. It's the path's largest rise from a minimum to a later saddle. The path itself starts 0.26 eV above the latter, and no barrier between those two was calculated.", "eV": {"r²SCAN+rVV10": 1.38, "HSE06-D3(BJ)": 1.35, "rev-vdW-DF2": 1.28, "RPBE": 1.33, "ωB97M-V": 1.5}, "agreement": "The slab's 4 methods with dispersion span 0.22 eV, or 16% of r²SCAN+rVV10's value.", "zero_point_term_to_add_eV": {"r²SCAN+rVV10": -0.09}}, {"quantity": "saddle's energy from the gas", "definition": "The energy of saddle 2 less that of the reactants apart. It's negative where the saddle lies below the gas's level.", "eV": {"r²SCAN+rVV10": 0.36, "HSE06-D3(BJ)": 0.47, "rev-vdW-DF2": 0.45, "RPBE": 1.13, "ωB97M-V": 0.57}, "agreement": "The slab's 4 methods with dispersion agree on the sign, and span 0.21 eV, or 58% of r²SCAN+rVV10's value. RPBE, without dispersion, has the same sign as r²SCAN+rVV10.", "zero_point_term_to_add_eV": {"r²SCAN+rVV10": 0.03}}, {"quantity": "reverse barrier", "definition": "The energy of saddle 2 less that of the path's end. It's the largest such rise on the way back from the path's end.", "eV": {"r²SCAN+rVV10": 0.92, "HSE06-D3(BJ)": 0.98, "rev-vdW-DF2": 0.95, "RPBE": 1.3, "ωB97M-V": 1.07}, "agreement": "The slab's 4 methods with dispersion span 0.15 eV, or 16% of r²SCAN+rVV10's value.", "zero_point_term_to_add_eV": {"r²SCAN+rVV10": -0.09}}, {"quantity": "adsorption energy", "definition": "The energy of the adsorbed complex less that of the reactants apart. It's negative where the gas binds, before it reacts. Only places near the reacting sites were searched.", "eV": {"r²SCAN+rVV10": -1.02, "HSE06-D3(BJ)": -0.88, "rev-vdW-DF2": -0.83, "RPBE": -0.21, "ωB97M-V": -0.93}, "agreement": "The slab's 4 methods with dispersion agree on the sign, and span 0.19 eV, or 19% of r²SCAN+rVV10's value. RPBE, without dispersion, has the same sign as r²SCAN+rVV10.", "zero_point_term_to_add_eV": {"r²SCAN+rVV10": 0.12}}, {"quantity": "reaction energy", "definition": "The energy of the products apart less that of the reactants apart. It's negative where the step releases energy. The surface after was relaxed from this path's end, and may not be in its lowest form.", "eV": {"r²SCAN+rVV10": 0.21, "HSE06-D3(BJ)": 0.22, "rev-vdW-DF2": 0.19, "RPBE": -0.24, "ωB97M-V": 0.25}, "agreement": "The slab's 4 methods with dispersion agree on the sign, and span 0.06 eV, or 29% of r²SCAN+rVV10's value. RPBE, without dispersion, has the opposite sign to r²SCAN+rVV10.", "zero_point_term_to_add_eV": {"r²SCAN+rVV10": 0.04}}, {"quantity": "reaction energy to the lowest product found", "definition": "The same equation's energy, to the lowest product of a separate search over sites and conformers, which a learned potential proposed and DFT relaxed. No path to that product was calculated. This case's series take this value. Its route or site, before it relaxed: at the grafted Si, with the molecule's proton passed on by an OH bonded to two Zn. In it O61 is bonded to H131, Zn75 and Zn60; Si105 is bonded to O97, O108, O130 and O116; O130 is bonded to H132 and Si105; H131 is bonded to O61.", "eV": {"r²SCAN+rVV10": 0.08, "HSE06-D3(BJ)": 0.0, "rev-vdW-DF2": 0.0, "RPBE": -0.37, "ωB97M-V": 0.15}, "agreement": "The slab's 4 methods with dispersion span 0.15 eV. RPBE, without dispersion, has the opposite sign to r²SCAN+rVV10."}, {"quantity": "reaction energy before anything leaves", "definition": "The energy of the path's end less that of the reactants apart.", "eV": {"r²SCAN+rVV10": -0.56, "HSE06-D3(BJ)": -0.51, "rev-vdW-DF2": -0.5, "RPBE": -0.17, "ωB97M-V": -0.5}, "agreement": "The slab's 4 methods with dispersion agree on the sign, and span 0.06 eV, or 11% of r²SCAN+rVV10's value. RPBE, without dispersion, has the same sign as r²SCAN+rVV10.", "zero_point_term_to_add_eV": {"r²SCAN+rVV10": 0.12}}, {"quantity": "desorption energy of what leaves", "definition": "The energy of the products apart less that of the path's end. It includes the surface's relaxation afterwards, and no barrier to it was searched for.", "eV": {"r²SCAN+rVV10": 0.77, "HSE06-D3(BJ)": 0.73, "rev-vdW-DF2": 0.7, "RPBE": -0.07, "ωB97M-V": 0.74}, "agreement": "The slab's 4 methods with dispersion agree on the sign, and span 0.07 eV, or 9% of r²SCAN+rVV10's value. RPBE, without dispersion, has the opposite sign to r²SCAN+rVV10.", "zero_point_term_to_add_eV": {"r²SCAN+rVV10": -0.08}}], "rate_constants": {"about": "log₁₀ of rates in s⁻¹ over one saddle at one site, by harmonic transition-state theory. Each takes its method's energies, and r²SCAN+rVV10's quantum vibrations of the atoms that the zero-point terms cover, with those under 50 cm⁻¹ raised to that. The spread is that of the methods with dispersion. It isn't the whole error, since tunnelling, other paths, anharmonic motion and the other atoms' entropy are left out. None is given where a barrier is too low for the theory, or from a molecule that the method binds by under 3kT. They haven't been checked against measurements, and aren't rates of growth or etching.", "tables": [{"of": "From the gas over saddle 2. It's for a free site and an ideal gas at 1 Torr, and holds while adsorbed molecules mostly desorb again. None is given where they would mostly fill the site.", "rates": [{"celsius": 100, "log10_per_second": {"r²SCAN+rVV10": null, "HSE06-D3(BJ)": -5.3, "rev-vdW-DF2": -5.1, "RPBE": -14.2, "ωB97M-V": null}}, {"celsius": 200, "log10_per_second": {"r²SCAN+rVV10": -2.9, "HSE06-D3(BJ)": -4.1, "rev-vdW-DF2": -3.9, "RPBE": -11.1, "ωB97M-V": -5.2}, "spread_in_decades": 2.3}, {"celsius": 300, "log10_per_second": {"r²SCAN+rVV10": -2.3, "HSE06-D3(BJ)": -3.2, "rev-vdW-DF2": -3.0, "RPBE": -9.0, "ωB97M-V": -4.1}, "spread_in_decades": 1.8}, {"celsius": 400, "log10_per_second": {"r²SCAN+rVV10": -1.8, "HSE06-D3(BJ)": -2.6, "rev-vdW-DF2": -2.4, "RPBE": -7.5, "ωB97M-V": -3.4}, "spread_in_decades": 1.6}]}, {"of": "From the adsorbed complex over saddle 2. The molecule can desorb instead, so this doesn't rank gases by how readily they react.", "rates": [{"celsius": 100, "log10_per_second": {"r²SCAN+rVV10": -5.4, "HSE06-D3(BJ)": -4.9, "rev-vdW-DF2": -4.0, "RPBE": null, "ωB97M-V": -7.0}, "spread_in_decades": 3.0}, {"celsius": 200, "log10_per_second": {"r²SCAN+rVV10": -1.7, "HSE06-D3(BJ)": -1.3, "rev-vdW-DF2": -0.6, "RPBE": null, "ωB97M-V": -2.9}, "spread_in_decades": 2.3}, {"celsius": 300, "log10_per_second": {"r²SCAN+rVV10": 0.7, "HSE06-D3(BJ)": 1.0, "rev-vdW-DF2": 1.6, "RPBE": null, "ωB97M-V": -0.3}, "spread_in_decades": 1.9}, {"celsius": 400, "log10_per_second": {"r²SCAN+rVV10": 2.4, "HSE06-D3(BJ)": 2.7, "rev-vdW-DF2": 3.2, "RPBE": null, "ωB97M-V": 1.5}, "spread_in_decades": 1.7}]}, {"of": "Backwards from the path's end over saddle 2. The molecule can desorb instead, so this doesn't rank gases by how readily they react.", "rates": [{"celsius": 100, "log10_per_second": {"r²SCAN+rVV10": 0.0, "HSE06-D3(BJ)": -0.7, "rev-vdW-DF2": -0.4, "RPBE": null, "ωB97M-V": -2.0}, "spread_in_decades": 2.0}, {"celsius": 200, "log10_per_second": {"r²SCAN+rVV10": 2.4, "HSE06-D3(BJ)": 1.8, "rev-vdW-DF2": 2.1, "RPBE": null, "ωB97M-V": 0.8}, "spread_in_decades": 1.6}, {"celsius": 300, "log10_per_second": {"r²SCAN+rVV10": 3.9, "HSE06-D3(BJ)": 3.4, "rev-vdW-DF2": 3.7, "RPBE": null, "ωB97M-V": 2.6}, "spread_in_decades": 1.3}, {"celsius": 400, "log10_per_second": {"r²SCAN+rVV10": 5.0, "HSE06-D3(BJ)": 4.6, "rev-vdW-DF2": 4.8, "RPBE": null, "ωB97M-V": 3.9}, "spread_in_decades": 1.1}]}]}, "notes": ["Where two minima follow each other on the path, the saddle between them wasn't located. They can differ in conformation or in bonding."], "states": {"about": "All of these are r²SCAN+rVV10's, unless a key names another method. An atom's number is its place in the cell, and a bonded neighbour is any atom within about 1.3 times the sum of the covalent radii, which at a saddle can be a mere contact. Energies count from the surface before the step, with any arriving gas far away. An imaginary wavenumber is from DFT's curvature along a direction that the optimiser's model gave, so its size is a lower limit. Stiff vibrations are the harmonic ones above 1300 cm⁻¹, of the atoms around the reacting bonds alone. A slab's gap and edges are those of the whole thin slab at its k-points, surface states and underside included, so they aren't the material's own. Where a molecule has no bound empty level, its LUMO is a state of its box. The dipole is the whole cell's, and is positive where its positive end is on top.", "in_order": [{"state": "the surface before the step", "is": "a minimum", "lengths_Å": {"H100–O108": 4.72, "O99–H100": 0.97, "Si105–O108": 1.62}, "bonded_neighbours_Å": {"O99": "H100 0.97, In63 2.10, Zn75 2.16", "H100": "O99 0.97", "Si105": "O97 1.60, O108 1.62, O124 1.64, O116 1.64", "O108": "C107 1.44, Si105 1.62"}, "bader_charges_e": {"O99": -1.25, "H100": 0.59, "Si105": 3.32, "O108": -1.42}, "gap_eV": {"r²SCAN+rVV10": 1.91, "HSE06-D3(BJ)": 3.05}, "band_edges_from_the_vacuum_eV": {"r²SCAN+rVV10": {"highest_filled": -5.76, "lowest_empty": -3.85}, "HSE06-D3(BJ)": {"highest_filled": -6.59, "lowest_empty": -3.54}}, "dipole_e_Å": -0.26}, {"state": "the arriving gas", "is": "a molecule of H₂O", "lengths_Å": {"O130–H131": 0.96}, "stiff_vibrations_per_cm": [1642, 3811, 3913], "bonded_neighbours_Å": {"O130": "H131 0.96, H132 0.96", "H131": "O130 0.96"}, "bader_charges_e": {"O130": -1.13, "H131": 0.57}, "homo_lumo_gap_eV": {"r²SCAN+rVV10": 7.22, "HSE06-D3(BJ)": 7.97}}, {"state": "the adsorbed complex", "is": "a minimum off the path, the lowest that was found with the gas whole, which may lie at another site", "energy_eV": -1.02, "lengths_Å": {"O130–H131": 1.0, "O130–Ga70": 2.12, "H131–O66": 1.59}, "bonded_neighbours_Å": {"O66": "H101 0.97, Ga81 1.80", "Ga70": "O79 1.86, O77 1.91, O74 1.91, O56 1.95, O130 2.12", "O130": "H132 0.97, H131 1.00, Ga70 2.12", "H131": "O130 1.00"}, "bader_charges_e": {"O66": -1.29, "Ga70": 1.98, "O130": -1.23, "H131": 0.66, "sum over the atoms from the gas": 0.02}, "gap_eV": {"r²SCAN+rVV10": 1.89, "HSE06-D3(BJ)": 3.03}, "dipole_e_Å": -0.05, "other_bonds_since_the_reactants": "Ga70–O130 formed"}, {"state": "the path's start", "is": "a minimum", "energy_eV": -0.76, "lengths_Å": {"Si105–O130": 4.71, "H131–O99": 1.5, "H100–O108": 3.04, "O130–H131": 1.02, "O99–H100": 0.96, "Si105–O108": 1.63}, "other_bonds_since_the_reactants": "Zn75–O130 formed, and Zn75–O99 parted"}, {"state": "saddle 1", "is": "a saddle", "energy_eV": 0.25, "lengths_Å": {"Si105–O130": 1.97, "H131–O99": 1.16, "H100–O108": 2.32, "O130–H131": 1.27, "O99–H100": 0.97, "Si105–O108": 1.67}, "angles_deg": {"H131–O130–Si105": 115, "O108–Si105–O130": 84, "O130–H131–O99": 173, "H100–O99–H131": 98, "O99–H100–O108": 121, "Si105–O108–H100": 119}, "imaginary_wavenumber_per_cm": 243, "bonded_neighbours_Å": {"O99": "H100 0.97, H131 1.16, In63 2.14", "H100": "O99 0.97", "Si105": "O97 1.63, O124 1.67, O108 1.67, O116 1.76, O130 1.97", "O108": "C107 1.43, Si105 1.67", "O130": "H132 0.96, Si105 1.97", "H131": "O99 1.16"}, "bader_charges_e": {"O99": -1.24, "H100": 0.6, "Si105": 3.33, "O108": -1.4, "O130": -1.29, "H131": 0.65}, "gap_eV": {"r²SCAN+rVV10": 1.96, "HSE06-D3(BJ)": 3.09}, "dipole_e_Å": -0.49, "other_bonds_since_the_reactants": "Ga51–O68 and Zn75–O99 parted"}, {"state": "intermediate 1", "is": "a minimum", "energy_eV": 0.23, "lengths_Å": {"Si105–O130": 1.89, "H131–O99": 1.05, "H100–O108": 2.21, "O130–H131": 1.47, "O99–H100": 0.97, "Si105–O108": 1.68}, "other_bonds_since_the_reactants": "Ga51–O68 and Zn75–O99 parted"}, {"state": "intermediate 2", "is": "a minimum", "energy_eV": 0.14, "lengths_Å": {"Si105–O130": 1.77, "H131–O99": 0.97, "H100–O108": 1.65, "O130–H131": 2.26, "O99–H100": 1.01, "Si105–O108": 1.71}, "other_bonds_since_the_reactants": "Zn60–O97 and Ga83–O116 formed, and Ga51–O68 and Zn75–O99 parted"}, {"state": "saddle 2", "is": "a saddle", "energy_eV": 0.36, "lengths_Å": {"Si105–O130": 1.77, "H131–O99": 0.97, "H100–O108": 1.18, "O130–H131": 2.19, "O99–H100": 1.27, "Si105–O108": 1.8}, "angles_deg": {"H131–O130–Si105": 120, "O108–Si105–O130": 84, "O130–H131–O99": 119, "H100–O99–H131": 97, "O99–H100–O108": 179, "Si105–O108–H100": 116}, "imaginary_wavenumber_per_cm": 351, "bonded_neighbours_Å": {"O99": "H131 0.97, In63 2.12", "H100": "O108 1.18", "Si105": "O97 1.63, O124 1.69, O116 1.75, O130 1.77, O108 1.80", "O108": "H100 1.18, C107 1.45, Si105 1.80", "O130": "H132 0.96, Si105 1.77", "H131": "O99 0.97"}, "bader_charges_e": {"O99": -1.23, "H100": 0.65, "Si105": 3.33, "O108": -1.33, "O130": -1.38, "H131": 0.59}, "gap_eV": {"r²SCAN+rVV10": 2.08, "HSE06-D3(BJ)": 3.22}, "dipole_e_Å": -0.41, "other_bonds_since_the_reactants": "Ga51–O68 and Zn75–O99 parted"}, {"state": "intermediate 3", "is": "a minimum", "energy_eV": 0.26, "lengths_Å": {"Si105–O130": 1.67, "H131–O99": 0.96, "H100–O108": 1.0, "O130–H131": 3.07, "O99–H100": 1.74, "Si105–O108": 2.05}, "other_bonds_since_the_reactants": "Zn75–O99 parted"}, {"state": "saddle 3", "is": "a saddle", "energy_eV": 0.29, "lengths_Å": {"Si105–O130": 1.65, "H131–O99": 0.96, "H100–O108": 0.98, "O130–H131": 3.24, "O99–H100": 1.83, "Si105–O108": 2.35}, "angles_deg": {"H131–O130–Si105": 127, "O108–Si105–O130": 72, "O130–H131–O99": 95, "H100–O99–H131": 114, "O99–H100–O108": 178, "Si105–O108–H100": 116}, "imaginary_wavenumber_per_cm": 51, "bonded_neighbours_Å": {"O99": "H131 0.96, In63 2.04", "H100": "O108 0.98", "Si105": "O97 1.61, O130 1.65, O116 1.65, O124 1.69", "O108": "H100 0.98, C107 1.42", "O130": "H132 0.96, Si105 1.65", "H131": "O99 0.96"}, "bader_charges_e": {"O99": -1.23, "H100": 0.63, "Si105": 3.32, "O108": -1.21, "O130": -1.41, "H131": 0.56}, "gap_eV": {"r²SCAN+rVV10": 1.9, "HSE06-D3(BJ)": 3.06}, "dipole_e_Å": -0.42, "other_bonds_since_the_reactants": "Zn75–O99 parted"}, {"state": "intermediate 4", "is": "a minimum", "energy_eV": -0.6, "lengths_Å": {"Si105–O130": 1.6, "H131–O99": 0.97, "H100–O108": 0.99, "O130–H131": 5.24, "O99–H100": 1.68, "Si105–O108": 3.8}}, {"state": "the path's end", "is": "a minimum", "energy_eV": -0.56, "lengths_Å": {"Si105–O130": 1.61, "H131–O99": 0.97, "H100–O108": 0.97, "O130–H131": 4.74, "O99–H100": 3.4, "Si105–O108": 3.4}, "bonded_neighbours_Å": {"O99": "H131 0.97, In63 2.09, Zn75 2.16", "H100": "O108 0.97", "Si105": "O97 1.60, O130 1.61, O116 1.65, O124 1.65", "O108": "H100 0.97, C107 1.43", "O130": "H132 0.98, Si105 1.61", "H131": "O99 0.97"}, "bader_charges_e": {"O99": -1.25, "H100": 0.6, "Si105": 3.32, "O108": -1.17, "O130": -1.5, "H131": 0.59}, "gap_eV": {"r²SCAN+rVV10": 1.9, "HSE06-D3(BJ)": 3.05}, "dipole_e_Å": -0.41}, {"state": "the surface after the step", "is": "a minimum", "lengths_Å": {"Si105–O130": 1.63, "H131–O99": 0.97, "O130–H131": 4.45}, "stiff_vibrations_per_cm": [3715, 3856], "bonded_neighbours_Å": {"O99": "H131 0.97, In63 2.10, Zn75 2.18", "Si105": "O97 1.60, O130 1.63, O116 1.64, O124 1.64", "O130": "H132 0.96, Si105 1.63", "H131": "O99 0.97"}, "bader_charges_e": {"O99": -1.25, "Si105": 3.32, "O130": -1.44, "H131": 0.59}, "gap_eV": {"r²SCAN+rVV10": 1.91, "HSE06-D3(BJ)": 3.05}, "band_edges_from_the_vacuum_eV": {"r²SCAN+rVV10": {"highest_filled": -5.82, "lowest_empty": -3.91}, "HSE06-D3(BJ)": {"highest_filled": -6.65, "lowest_empty": -3.59}}, "dipole_e_Å": -0.3}, {"state": "the leaving gas", "is": "a molecule of C₂H₆O", "lengths_Å": {"H100–O108": 0.96}, "bonded_neighbours_Å": {"H100": "O108 0.96", "O108": "H100 0.96, C107 1.43"}, "bader_charges_e": {"H100": 0.56, "O108": -1.11}, "homo_lumo_gap_eV": {"r²SCAN+rVV10": 6.35, "HSE06-D3(BJ)": 6.97}}]}, "structures": {"about": "Positions in Å of the reacting groups and the atoms that hold them, with the vacuum along +z. The slab is periodic in its plane, so two bonded atoms may be printed a cell apart. The minima and saddles are r²SCAN+rVV10's.", "the path's start": "In63 1.76 2.81 16.19; Zn75 1.48 -0.55 15.21; O97 5.45 -1.56 16.92; O99 1.91 1.80 17.99; H100 2.80 1.85 18.36; Si105 5.66 -1.38 18.50; C106 5.63 2.50 19.00; C107 5.64 1.24 18.17; O108 5.22 0.12 18.97; H109 6.31 2.40 19.85; H110 4.63 2.70 19.39; H111 5.95 3.35 18.39; H112 6.65 1.06 17.77; H113 4.97 1.32 17.31; O116 7.25 -1.66 18.82; O124 4.85 -2.48 19.36; O130 1.19 -0.50 17.31; H131 1.52 0.39 17.68; H132 0.25 -0.56 17.59", "saddle 1": "In63 1.79 2.73 16.19; Zn75 1.43 -0.62 14.91; O97 5.11 -1.31 16.60; O99 2.43 1.45 17.78; H100 3.21 1.82 18.22; Si105 5.06 -1.10 18.22; C106 5.66 2.74 19.18; C107 6.06 1.40 18.60; O108 5.00 0.47 18.80; H109 5.46 2.66 20.25; H110 4.76 3.13 18.68; H111 6.44 3.48 19.01; H112 6.98 1.06 19.08; H113 6.27 1.50 17.53; O116 6.79 -1.33 18.42; O124 4.76 -2.40 19.21; O130 3.12 -0.87 17.97; H131 2.74 0.33 17.79; H132 2.61 -1.15 18.74", "saddle 2": "In63 1.80 2.72 16.24; Zn75 1.41 -0.61 14.91; O97 4.95 -1.46 16.49; O99 2.40 1.47 17.85; H100 3.53 0.98 18.15; Si105 4.79 -1.23 18.09; C106 5.27 2.74 19.12; C107 5.56 1.55 18.23; O108 4.56 0.52 18.45; H109 5.39 2.46 20.17; H110 4.26 3.11 18.97; H111 5.97 3.55 18.89; H112 6.54 1.13 18.42; H113 5.51 1.83 17.17; O116 6.51 -1.08 18.36; O124 4.82 -2.57 19.12; O130 3.02 -1.24 18.01; H131 1.91 0.64 17.84; H132 2.58 -1.67 18.74", "saddle 3": "In63 1.77 2.69 16.23; Zn75 1.46 -0.57 14.96; O97 5.23 -1.67 16.88; O99 2.34 1.49 17.78; H100 4.07 0.97 18.13; Si105 5.27 -1.67 18.49; C106 5.69 2.87 19.00; C107 5.93 1.69 18.08; O108 4.98 0.65 18.30; H109 5.81 2.58 20.05; H110 4.66 3.23 18.88; H111 6.37 3.68 18.77; H112 6.91 1.24 18.28; H113 5.92 2.01 17.04; O116 6.76 -1.18 18.99; O124 5.41 -3.29 18.98; O130 3.83 -1.28 19.20; H131 1.68 0.91 18.17; H132 3.44 -2.00 19.70", "the path's end": "In63 1.42 2.55 16.08; Zn75 1.55 -0.46 15.17; O97 5.51 -1.43 16.95; O99 1.39 0.68 17.01; H100 4.47 2.01 17.54; Si105 5.73 -1.69 18.52; C106 5.29 3.47 19.76; C107 5.95 2.71 18.63; O108 5.13 1.64 18.16; H109 5.12 2.82 20.62; H110 4.33 3.88 19.44; H111 5.93 4.30 20.07; H112 6.88 2.24 18.97; H113 6.20 3.37 17.80; O116 7.35 -1.62 18.83; O124 5.31 -3.22 18.96; O130 4.85 -0.69 19.44; H131 0.64 0.43 17.58; H132 4.82 0.22 19.07"}, "notes_on_the_results": {"doubts": ["In the adsorbed complex, from which the barrier counts, the gas is bonded to Ga70 and not to the reacting site. It binds there by 1.02 eV in r²SCAN+rVV10, so much of that value may be its release, and not the reaction's own barrier."]}, "run_times": ["search for the lowest product with the learned potential PET-MAD and D3(BJ), 2 runs (132 to 138 atoms): 571 to 857 s each on 16 vCPUs (AMD EPYC).", "first guesses at the step's saddles with the learned potential PET-MAD and D3(BJ), 2 runs (132 to 138 atoms): 694 to 913 s each on 16 vCPUs (AMD EPYC).", "relaxations with a learned potential, and not DFT, 3 runs (123 to 132 atoms): 31 to 62 s each on one shared H100.", "checks of the proposed structures with the learned potential PET-MAD and D3(BJ), 3 runs (132 to 138 atoms): 87 to 486 s each on 8 vCPUs (AMD EPYC, Intel Xeon).", "r²SCAN+rVV10 relaxation in our DFT code, with the learned potential PET-MAD choosing the steps, 16 runs (105 to 132 atoms): 43 to 422 s each on 16 vCPUs (AMD EPYC, Intel Xeon).", "r²SCAN+rVV10 single point in our DFT code, with a search for lower electronic states, 25 runs (105 to 132 atoms): 66 to 228 s each on 16 vCPUs (AMD EPYC, Intel Xeon, Intel Xeon 6975P-C).", "r²SCAN+rVV10 relaxation of a molecule in our DFT code, with the learned potential PET-MAD choosing the steps (33 atoms): 28 s on 16 vCPUs (AMD EPYC).", "r²SCAN+rVV10 single point of a molecule in our DFT code, with a search for lower electronic states (33 atoms): 28 s on 16 vCPUs (AMD EPYC).", "search for the step's paths with the learned potential PET-MAD and D3(BJ) (132 atoms): 5,970 s on 16 vCPUs (Intel Xeon).", "searches for saddles and their ends with a learned potential, and not DFT, 3 runs (132 atoms): 29 to 766 s each on one shared H100.", "turning groups about their bonds, with no energies: 3 s on 4 vCPUs (AMD EPYC).", "r²SCAN+rVV10 relaxation of a molecule in our DFT code, with the learned potential PET-MAD choosing the steps, 3 runs (3 to 9 atoms): 12 to 56 s each on 8 vCPUs (AMD EPYC, Intel Xeon).", "r²SCAN+rVV10 single point of a molecule in our DFT code, with a search for lower electronic states, 3 runs (3 to 9 atoms): 15 to 59 s each on 8 vCPUs (AMD EPYC, Intel Xeon).", "r²SCAN+rVV10 search for saddles and their ends in our DFT code, with the learned potential PET-MAD choosing the steps (132 atoms): 4,108 s on 16 vCPUs (AMD EPYC).", "rev-vdW-DF2 single point in our DFT code, with a search for lower electronic states, 2 runs (123 to 129 atoms): 69 to 87 s each on 16 vCPUs (AMD EPYC, Intel Xeon).", "RPBE single point in our DFT code, with a search for lower electronic states, 2 runs (123 to 129 atoms): 45 to 47 s each on 16 vCPUs (AMD EPYC).", "HSE06-D3(BJ) single point in our DFT code, with a search for lower electronic states, 2 runs (123 to 129 atoms): 18 to 19 s each on one H100.", "ωB97M-V single point in our DFT code, with a search for lower electronic states, 2 runs (123 to 129 atoms): 26 to 27 s each on one H100.", "rev-vdW-DF2 single point of a molecule in our DFT code, with a search for lower electronic states, 2 runs (3 to 9 atoms): 11 to 37 s each on 8 vCPUs (AMD EPYC, Intel Xeon).", "RPBE single point of a molecule in our DFT code, with a search for lower electronic states, 2 runs (3 to 9 atoms): 6 to 21 s each on 8 vCPUs (AMD EPYC, Intel Xeon).", "HSE06-D3(BJ) single point of a molecule in our DFT code, with a search for lower electronic states, 2 runs (3 to 9 atoms): 12 to 37 s each on 8 vCPUs (AMD EPYC, Intel Xeon).", "ωB97M-V single point of a molecule in our DFT code, with a search for lower electronic states, 2 runs (3 to 9 atoms): 34 to 119 s each on 8 vCPUs (AMD EPYC, Intel Xeon).", "rev-vdW-DF2 single points on 6 structures in our DFT code, with a search for lower electronic states (132 atoms): 437 s on 16 vCPUs (AMD EPYC).", "RPBE single points on 6 structures in our DFT code, with a search for lower electronic states (132 atoms): 399 s on 16 vCPUs (AMD EPYC).", "HSE06-D3(BJ) single points on 6 structures in our DFT code, with a search for lower electronic states (132 atoms): 90 s on one H100.", "ωB97M-V single points on 6 structures in our DFT code, with a search for lower electronic states (132 atoms): 183 s on one H100.", "r²SCAN+rVV10 force constants by finite differences in our DFT code, 7 runs (123 to 132 atoms): 641 to 3,385 s each on 16 vCPUs (AMD EPYC, Intel Xeon).", "r²SCAN+rVV10 force constants by finite differences in our DFT code, 2 runs (3 to 9 atoms): 35 to 396 s each on 8 vCPUs (AMD EPYC, Intel Xeon)."]}